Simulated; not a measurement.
{"formula": "PbMgCdCl6", "space_group": "P-31c", "property": "refractive index and optical absorption", "method": {"name": "r²SCAN+rVV10 by independent particles, moved to HSE06's gap, without excitons, local fields, phonons or spin–orbit coupling", "program": "dft", "known_error": "In our tests on 54 crystals with direct gaps over 1.2 eV, it missed the refractive index measured below the gap by 3% on average, while Abbe numbers were about a quarter too high, and absorption near the edge was often only half the measured."}, "notes": ["The onsets share the error of HSE06's gap. In our tests on ten halides of Tl or Pb, HSE06 without spin–orbit coupling missed the measured gap by 0.3 eV on average, either way.", "In our tests on five halides of Tl or Pb, HSE06's gap with the coupling was 0.4 to 1.0 eV narrower than the measured one.", "Coordinates of k are in the reciprocal axes of the conventional cell.", "The remaining notes are on the crystal's structure and ground state.", "Without spin–orbit coupling, the gap in r²SCAN+rVV10 of a halide of Tl or Pb is typically about 10% too narrow.", "With spin–orbit coupling a gap in r²SCAN+rVV10 is usually too narrow, so it needn't be nearer the real one than the gap without."], "caution": "Some of these results are doubtful; see the notes after them.", "values": {"refractive_index_at_long_wavelengths": 1.89, "electronic_permittivity": 3.58, "refractive_index_at_589_nm": 1.94, "refractive_index_at_589_nm_by_polarisation": {"across c": 1.94, "along c": 1.93}, "birefringence_at_long_wavelengths": 0.012, "birefringence_at_589_nm": 0.012, "abbe_number": 27, "onset_of_direct_absorption_at_1_per_μm_eV": 4.91, "onset_above_band_gap_eV": 0.09, "onset_of_direct_absorption_at_10_per_μm_eV": 5.02, "direct_absorption_at_589_nm_per_μm": 0, "efficiency_of_an_ideal_solar_cell_0.5_μm_thick_by_direct_absorption_percent": 0.0}, "structure": {"cell": {"a": 6.607, "c": 12.296}, "sites": [["Pb", "2b", 0, 0, 0], ["Mg", "2c", "1/3", "2/3", 0.25], ["Cd", "2d", "2/3", "1/3", 0.25], ["Cl", "12i", 0.0136, 0.3687, 0.1326]], "relaxed_in": "r²SCAN+rVV10", "starting_structure": "a calculated one from the Alexandria database"}, "ground_state": {"method": "r²SCAN+rVV10", "program": "dft", "energy_above_hull_meV_per_atom": 27, "magnetic_order": "none"}, "notes_on_the_results": {"notes": ["Every transition is moved up by 0.59 eV, which makes the least direct gap 4.91 eV, as in HSE06. The band gap in HSE06 is 4.82 eV, and without phonons nothing is absorbed between the two.", "The transition across r²SCAN+rVV10's least direct gap, at a point near k = (0.33, 0.33, 0.43), is allowed: its Kane energy 2|p|²/m is 2.47 eV, as a mean over polarisations (3.7 across c and 0.00 along c). That is summed over the 2 transitions within about 0.03 eV of the lowest.", "The polarisations' onsets lie close together: their spread, from where one reaches 1 per μm to where all do, is 0.06 eV.", "Up to 12 eV, the mean ε₂, smoothed by 0.1 eV, has peaks of 5.4 at 6.5 eV and 4.4 at 11.1 eV.", "Spin–orbit coupling, which is left out, narrows the least direct gap by 0.82 eV, and may move the onsets by as much."]}, "run_times": {"this_property": ["HSE06 single point with band energies (18 atoms, 12 k-points, bands at 5 k-points): 34 s on 16 vCPUs (Intel Xeon).", "r²SCAN+rVV10 single point with independent-particle optics (18 atoms, 48 k-points, 170 bands, k·p interpolation between the k-points): 2.0 min on 4 vCPUs (Intel Xeon).", "r²SCAN+rVV10 single point with independent-particle optics (18 atoms, 48 k-points, 1 k-point for the optics, 42 empty bands): 48 s on 4 vCPUs (Intel Xeon).", "Together these used 20 vCPU-minutes."]}}